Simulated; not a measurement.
{"formula": "Pr2CoTiO6", "space_group": "P2_1/c", "property": "effective masses", "method": {"name": "r²SCAN+U without spin–orbit coupling or phonons, as the bare bands' conductivity masses, averaged over each edge's carriers at 300 K", "program": "Our DFT code and BoltzTraP2 26.3.1"}, "notes": ["A carrier's mass is the harmonic mean over directions.", "The distance to the next band is the least at one k-point, among the states within 0.1 eV of the edge.", "Real 4f levels, which are left out, can lie within the gap, and then take the place of a band edge.", "The moments are held in their order, which a real crystal may have lost at 300 K. Another order, even of nearly the same energy, can halve or double a heavy mass.", "These masses can depend strongly on the U, and with the same U two codes differed by a quarter in one of our tests. Real carriers in such a crystal may hop as small polarons, which are left out.", "The remaining notes are on the crystal's structure and ground state.", "Pr is calculated as trivalent, with its 4f electrons held in the core, so their moment and levels are left out. Its PAW file is pslibrary's, regenerated with an added f projector that was set by agreement with VASP.", "Pr's filled 4f level can really lie above the anions' bands, and narrow the gap greatly.", "In our tests on oxides, the gap in r²SCAN with a U missed measured ones by 0.5 eV on average, and was about as often too wide as too narrow.", "r²SCAN+U can choose the wrong magnetic order, or give one to a crystal that really has none."], "caution": "Some of these results are doubtful; see the notes after them.", "values": {"electron_mass_mₑ": 4.5, "electron_masses_by_direction_mₑ": {"along b": 2.1, "at 3° from the normal to the ab plane": 7.4, "at 3° from a": 19}, "electron_density_of_states_mass_mₑ": 4.7, "effective_density_of_conduction_states_at_300_K_per_cm3": 2.5e+20, "distance_to_the_next_conduction_band_of_its_spin_eV": 0.0, "hole_mass_mₑ": 5.9, "hole_masses_by_direction_mₑ": {"at 9° from the normal to the ab plane": 3.3, "along b": 7.7, "at 9° from a": 12}, "hole_density_of_states_mass_mₑ": 10, "effective_density_of_valence_states_at_300_K_per_cm3": 8.1e+20, "distance_to_the_next_valence_band_of_its_spin_eV": 0.0}, "structure": {"cell": {"a": 5.504, "b": 5.671, "c": 9.573, "beta": 125.03}, "sites": [["Pr", "4e", 0.2369, 0.0529, 0.7493], ["Co", "2a", 0, 0, 0], ["Ti", "2d", 0.5, 0, 0.5], ["O", "4e", 0.1707, 0.1983, 0.4555], ["O", "4e", 0.2554, 0.7163, 0.4516], ["O", "4e", 0.3459, 0.0251, 0.2583]], "relaxed_in": "r²SCAN+U (U = 2.3 eV on Co and 1.4 eV on Ti)", "starting_structure": "a calculated one from the Open Quantum Materials Database"}, "ground_state": {"method": "r²SCAN+U", "program": "our DFT code", "energy_above_hull_meV_per_atom": 0, "magnetic_order_without_4f_moments": "antiferromagnetic"}, "notes_on_the_results": {"notes": ["Two bands of one spin meet at the valence top.", "The magnetic cell is twice as large as the crystal's primitive cell. That folds the bands, so the next band can be the same one, brought from another wavevector."], "on_the_method": {"known_error": "We have no test on magnets or on bands as narrow as its electrons' and holes', whose masses depend strongly on the functional and the U, and whose real carriers often hop as small polarons."}}, "run_times": {"this_property": ["Our DFT code, r²SCAN+U single point with band energies, 9 runs (40 atoms, 80 k-points, spin-polarised): from 61 s (bands at 39 k-points) to 2.8 min (bands at 160 k-points) on 16 vCPUs (AMD EPYC), summing to 18 min.", "BoltzTraP2, band interpolation and Boltzmann transport (40 atoms, 36 bands, 519 irreducible k-points): 10 s on 4 vCPUs (AMD EPYC).", "Together these used 4.9 vCPU-hours."]}}